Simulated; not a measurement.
{"material": "amorphous SiO₂/largely crystalline HfO₂ with an oxide layer of 50% Be and 50% Sn", "family": "dipole layers between amorphous silica and largely crystalline hafnia", "design": {"dopant": "Sn", "codopant": "Be", "share": 50}, "added_cations_1e14_per_cm2": {"Be": 3.63, "Sn": 3.63}, "method": "Learned potentials made this structure. NEP89 quenched the two films, and PET-MAD relaxed them, and then, with every mass set to 25 u, melted the middle of the stack at 5000 K, held it at 3200 K for 4.5 ps, cooled it to 1400 K in 9 ps and then to 100 K, and relaxed it. r²SCAN at 500 eV (PAW, Γ point, dipole correction) then relaxed it for up to 12 steps, towards 0.12 eV/Å. Atoms tagged 0 stayed where the potentials put them, and those tagged 2 moved as one body. The undoped stacks' and crystalline oxides' values were calculated beforehand in the DFT code, with the same PAW files. A threshold shift is the vacuum step of a blank, which is the same stack with a layer of HfO₂, less this stack's.", "check_against_measurements": "This method missed its check: for six elements, differences between mean shifts were 0.32 V off, where 0.25 was allowed and predicting no change gives 0.44. That supports a large change's direction, and not its size. The other quantities are unchecked. No measured shift was compared for Be. No measured shift was compared for Sn.", "limits": "There is no silicon channel, gate metal or fixed charge, and the layer was put at the interface by hand. The potentials have no explicit long-range electrostatics. PET-MAD's energies favour large dipoles more than r²SCAN's do, so it probably exaggerates differences between layers. The slab's free faces can set its gap. The melt's height is fixed by an assumed volume for each oxide, which the added thickness mostly repeats.", "note": "This is one small glass. Its step scatters from glass to glass by 0.6 to 1.2 V, depending on the layer, so only the mean of many is a prediction. A state's shares are as the DFT code divides it among the atoms, and another division would give other shares.", "zero_of_the_shifts": "The blank only adds HfO₂ to HfO₂, which should shift nothing, yet its vacuum step lies 0.26 ± 0.05 V from that of the stack with no layer, for an unknown cause. So the zero of these shifts is unsure by about that much, and those from the blank were mostly more negative than the measured ones.", "threshold_shift_of_all_cells_V": {"mean": -0.002, "standard_error": 0.074, "cells": 120, "mean_from_the_stack_with_no_layer": 0.257}, "r2SCAN": {"vacuum_step_hafnia_less_silica_eV": -1.396, "slab_gap_eV": 2.668, "highest_filled_state_shares": {"O": 0.94, "Si": 0.0, "Hf": 0.05, "Sn": 0.0, "Be": 0.01}, "lowest_empty_state_shares": {"O": 0.55, "Si": 0.04, "Hf": 0.03, "Sn": 0.38, "Be": 0.0}, "threshold_shift_V": 0.119, "largest_force_left_eV_per_angstrom": 0.095, "dopants": {"Be": {"effective_coordination_number": 3.43, "oxygen_bond_angstrom": 1.595, "share_of_its_oxygens_on_Si": 0.31, "share_of_its_oxygens_on_Hf": 0.77}, "Sn": {"effective_coordination_number": 4.64, "oxygen_bond_angstrom": 2.012, "share_of_its_oxygens_on_Si": 0.5, "share_of_its_oxygens_on_Hf": 0.56}}, "Si_O_Si_bridges": 38, "oxygens_on_one_Si": 20, "O_O_bonds": 0}, "structure_from_the_learned_potentials": {"cell_angstrom": [10.5, 10.5, 29.0], "elements": "O O O O O O Si O Si Si Si O O O O O Si Si Si O O O O O O Si Si Si O O O Si O O O O Si O O O O Si O O O O Si Si O O Si Si O O Si O O O O O Si Si Si Si O O O Si O O O Si O O Hf O O Hf Hf Hf O O O Hf O O O O Hf O O O Hf O O Hf O O O O Hf O Hf O O Hf O O O O O O Hf Hf Hf O Hf Hf O O O Hf Hf O Hf O O O Hf O Hf O O O O O O O O Hf Hf O O Hf Sn Sn O O Be Be O Be Sn O Be O O O O O O O O Sn", "tags": "01000110010010111010110110011101111010000110111101110000110000011010101022221112112112212212212122211122122221112211111112221112121121212122221111111111111111111111", "positions_angstrom": [[2.609, 7.785, 8.511], [5.46, 3.472, 12.814], [5.663, 5.964, 8.728], [4.306, 8.141, 6.563], [8.296, 1.01, 6.399], [7.174, 0.724, 16.381], [9.622, 3.032, 11.518], [8.242, 5.737, 7.723], [5.286, 4.387, 8.662], [7.167, 7.102, 11.613], [10.488, 8.053, 6.677], [6.395, 3.799, 7.652], [2.14, 2.975, 10.135], [2.153, 3.563, 5.943], [5.236, 3.991, 10.238], [9.898, 1.65, 10.78], [1.534, 9.953, 16.051], [8.825, 5.439, 6.236], [1.292, 7.184, 9.251], [3.838, 4.085, 8.0], [4.154, 1.245, 9.913], [3.634, 5.093, 12.176], [0.274, 1.742, 6.233], [6.167, 5.892, 11.926], [4.298, 5.208, 14.768], [6.728, 1.001, 6.73], [0.624, 3.317, 6.477], [1.985, 8.122, 14.02], [7.672, 7.014, 10.061], [8.018, 3.304, 11.557], [6.477, 1.127, 8.357], [5.453, 0.434, 9.392], [9.89, 7.528, 16.48], [6.578, 10.463, 10.448], [5.479, 0.678, 12.521], [6.797, 8.0, 7.747], [1.084, 4.07, 9.544], [1.538, 8.068, 6.159], [9.853, 0.628, 8.427], [2.889, 5.972, 6.488], [6.051, 10.086, 6.306], [3.059, 5.178, 13.725], [1.551, 0.412, 10.024], [4.785, 4.361, 5.583], [2.861, 1.296, 12.207], [1.112, 7.559, 10.801], [2.676, 1.487, 10.615], [10.411, 0.409, 9.932], [9.567, 6.902, 5.939], [1.574, 5.59, 9.309], [6.656, 10.126, 12.01], [6.524, 9.773, 15.928], [9.976, 4.324, 5.907], [4.895, 9.647, 8.627], [7.15, 6.618, 8.54], [6.222, 2.207, 5.746], [1.967, 4.062, 14.118], [9.671, 9.614, 10.598], [7.487, 4.775, 5.474], [0.604, 3.731, 8.031], [3.409, 4.463, 6.466], [5.507, 8.925, 7.309], [6.265, 3.812, 6.032], [5.123, 4.626, 11.742], [2.289, 6.593, 13.789], [0.049, 7.833, 8.328], [8.571, 7.106, 12.546], [2.859, 7.511, 6.927], [6.507, 8.516, 12.103], [9.984, 9.557, 6.328], [10.106, 2.88, 13.047], [9.77, 0.587, 6.82], [8.841, 3.646, 21.512], [1.848, 8.897, 21.519], [7.091, 10.31, 21.998], [3.591, 1.251, 23.526], [0.034, 4.936, 19.885], [3.845, 0.327, 13.715], [1.833, 3.769, 19.334], [5.343, 2.398, 23.1], [2.041, 8.477, 15.63], [3.213, 8.104, 18.503], [3.596, 8.942, 23.478], [5.403, 3.789, 15.613], [5.829, 1.238, 18.926], [1.844, 6.175, 21.71], [7.094, 6.501, 23.522], [0.4, 7.85, 19.177], [7.093, 5.06, 21.996], [1.844, 3.647, 21.515], [8.98, 4.813, 17.793], [5.346, 3.644, 21.514], [3.592, 10.31, 22.001], [10.475, 10.211, 15.716], [8.843, 8.895, 21.516], [6.969, 5.831, 18.053], [0.094, 6.501, 23.524], [5.341, 0.923, 21.712], [7.093, 1.252, 23.522], [0.31, 2.535, 18.909], [8.979, 8.968, 19.407], [9.152, 9.915, 17.691], [8.842, 2.398, 23.097], [3.594, 3.693, 23.472], [3.003, 9.121, 13.269], [1.845, 7.646, 23.102], [1.843, 0.925, 21.711], [0.092, 1.253, 23.524], [3.595, 6.499, 23.522], [3.542, 5.051, 19.899], [5.561, 7.08, 18.893], [1.747, 5.391, 17.943], [0.093, 10.312, 22.0], [3.593, 5.06, 21.996], [5.312, 9.2, 19.174], [3.352, 2.699, 18.74], [3.685, 6.209, 18.332], [0.155, 3.544, 14.791], [7.04, 4.458, 19.652], [2.491, 0.518, 15.274], [7.041, 5.941, 16.019], [5.344, 7.647, 23.098], [1.843, 2.398, 23.1], [0.092, 8.943, 23.475], [5.255, 3.075, 19.074], [4.071, 2.4, 15.424], [7.138, 9.685, 19.876], [8.843, 0.922, 21.71], [10.18, 1.25, 17.369], [5.341, 8.895, 21.513], [1.852, 9.32, 19.372], [3.633, 10.176, 19.908], [5.344, 6.172, 21.707], [0.07, 10.242, 19.937], [7.09, 8.944, 23.472], [7.015, 2.8, 14.706], [7.093, 3.694, 23.474], [9.728, 5.272, 14.786], [0.09, 3.694, 23.471], [0.093, 5.062, 21.997], [8.844, 7.647, 23.101], [8.844, 6.174, 21.71], [9.288, 2.298, 15.893], [8.976, 3.532, 19.367], [10.336, 6.29, 18.133], [8.581, 6.806, 15.136], [1.228, 2.48, 16.297], [1.561, 10.377, 17.632], [7.822, 1.974, 15.707], [9.383, 9.154, 16.33], [0.414, 8.39, 13.598], [6.962, 1.52, 17.834], [10.135, 8.22, 11.842], [7.901, 8.819, 15.482], [2.619, 2.028, 15.812], [4.988, 4.922, 17.494], [8.449, 1.852, 18.459], [8.376, 7.139, 18.743], [5.417, 9.957, 14.789], [7.898, 0.372, 12.756], [5.844, 9.218, 17.282], [6.416, 3.029, 17.328], [10.35, 4.177, 10.616], [6.979, 2.212, 12.812]]}, "structure_after_r2SCAN": {"cell_angstrom": [10.5, 10.5, 29.0], "elements": "O O O O O O Si O Si Si Si O O O O O Si Si Si O O O O O O Si Si Si O O O Si O O O O Si O O O O Si O O O O Si Si O O Si Si O O Si O O O O O Si Si Si Si O O O Si O O O Si O O Hf O O Hf Hf Hf O O O Hf O O O O Hf O O O Hf O O Hf O O O O Hf O Hf O O Hf O O O O O O Hf Hf Hf O Hf Hf O O O Hf Hf O Hf O O O Hf O Hf O O O O O O O O Hf Hf O O Hf Sn Sn O O Be Be O Be Sn O Be O O O O O O O O Sn", "tags": "01000110010010111010110110011101111010000110111101110000110000011010101022221112112112212212212122211122122221112211111112221112121121212122221111111111111111111111", "positions_angstrom": [[2.609, 7.785, 8.511], [5.497, 3.659, 12.855], [5.663, 5.964, 8.728], [4.306, 8.141, 6.563], [8.296, 1.01, 6.399], [7.128, 0.799, 16.164], [9.586, 3.115, 11.444], [8.242, 5.737, 7.723], [5.286, 4.387, 8.662], [7.112, 7.199, 11.586], [10.488, 8.053, 6.677], [6.395, 3.799, 7.652], [2.148, 3.025, 10.091], [2.153, 3.563, 5.943], [5.256, 3.994, 10.243], [9.903, 1.75, 10.697], [1.47, 10.042, 15.871], [8.825, 5.439, 6.236], [1.29, 7.189, 9.234], [3.838, 4.085, 8.0], [4.137, 1.274, 9.847], [3.578, 5.145, 12.045], [0.274, 1.742, 6.233], [6.091, 6.012, 11.876], [4.149, 5.302, 14.657], [6.728, 1.001, 6.73], [0.624, 3.317, 6.477], [1.986, 8.264, 13.86], [7.671, 7.062, 10.056], [7.979, 3.393, 11.388], [6.477, 1.127, 8.357], [5.439, 0.442, 9.378], [9.821, 7.594, 16.218], [6.546, 10.454, 10.434], [5.487, 0.881, 12.419], [6.797, 8.0, 7.747], [1.085, 4.108, 9.526], [1.538, 8.068, 6.159], [9.853, 0.628, 8.427], [2.889, 5.972, 6.488], [6.051, 10.086, 6.306], [2.956, 5.289, 13.568], [1.546, 0.452, 10.022], [4.785, 4.361, 5.583], [2.864, 1.442, 12.152], [1.077, 7.563, 10.779], [2.674, 1.546, 10.562], [10.411, 0.467, 9.924], [9.567, 6.902, 5.939], [1.599, 5.609, 9.27], [6.633, 10.227, 12.012], [6.517, 9.839, 15.705], [9.976, 4.324, 5.907], [4.895, 9.647, 8.627], [7.15, 6.618, 8.54], [6.222, 2.207, 5.746], [1.85, 4.186, 13.917], [9.64, 9.697, 10.598], [7.487, 4.775, 5.474], [0.604, 3.731, 8.031], [3.409, 4.463, 6.466], [5.507, 8.925, 7.309], [6.265, 3.812, 6.032], [5.089, 4.718, 11.702], [2.255, 6.739, 13.574], [0.049, 7.833, 8.328], [8.525, 7.165, 12.535], [2.859, 7.511, 6.927], [6.493, 8.606, 12.118], [9.984, 9.557, 6.328], [9.963, 2.914, 12.993], [9.77, 0.587, 6.82], [8.735, 3.721, 21.236], [1.742, 8.972, 21.242], [6.985, 10.386, 21.721], [3.485, 1.326, 23.25], [-0.067, 5.03, 19.604], [3.845, 0.515, 13.654], [1.736, 3.85, 19.029], [5.237, 2.473, 22.824], [2.018, 8.573, 15.48], [3.101, 8.162, 18.232], [3.491, 9.018, 23.201], [5.378, 3.881, 15.338], [5.708, 1.31, 18.664], [1.738, 6.25, 21.433], [6.988, 6.577, 23.245], [0.276, 7.899, 18.933], [6.987, 5.136, 21.72], [1.738, 3.723, 21.238], [8.875, 4.876, 17.527], [5.24, 3.719, 21.237], [3.486, 10.385, 21.724], [10.425, 10.295, 15.504], [8.737, 8.97, 21.239], [6.86, 5.886, 17.777], [-0.011, 6.577, 23.247], [5.236, 0.999, 21.435], [6.988, 1.328, 23.246], [0.197, 2.6, 18.753], [8.86, 9.018, 19.143], [9.054, 9.962, 17.438], [8.736, 2.474, 22.821], [3.488, 3.768, 23.195], [2.995, 9.298, 13.16], [1.739, 7.722, 22.825], [1.738, 1.0, 21.434], [-0.013, 1.328, 23.248], [3.489, 6.575, 23.246], [3.416, 5.158, 19.609], [5.45, 7.144, 18.604], [1.636, 5.469, 17.64], [-0.013, 10.387, 21.724], [3.488, 5.136, 21.719], [5.206, 9.266, 18.912], [3.266, 2.79, 18.469], [3.592, 6.28, 18.014], [0.105, 3.618, 14.697], [6.938, 4.541, 19.398], [2.453, 0.621, 15.17], [6.937, 6.004, 15.732], [5.238, 7.722, 22.821], [1.737, 2.473, 22.823], [-0.014, 9.018, 23.199], [5.166, 3.154, 18.822], [4.054, 2.43, 15.134], [7.029, 9.758, 19.608], [8.737, 0.997, 21.433], [10.114, 1.27, 17.26], [5.236, 8.971, 21.236], [1.752, 9.344, 19.136], [3.526, 10.233, 19.642], [5.238, 6.248, 21.431], [-0.043, 10.31, 19.655], [6.985, 9.019, 23.196], [7.082, 2.922, 14.571], [6.987, 3.77, 23.197], [9.661, 5.322, 14.631], [-0.016, 3.77, 23.194], [-0.013, 5.138, 21.72], [8.738, 7.722, 22.824], [8.738, 6.249, 21.433], [9.287, 2.347, 15.793], [8.865, 3.605, 19.118], [10.23, 6.354, 17.855], [8.505, 6.868, 14.882], [1.247, 2.626, 16.2], [1.461, 10.457, 17.449], [7.826, 2.052, 15.561], [9.33, 9.221, 16.076], [0.404, 8.543, 13.483], [6.869, 1.586, 17.611], [10.101, 8.267, 11.775], [7.866, 8.892, 15.243], [2.601, 2.128, 15.678], [4.916, 4.967, 17.242], [8.341, 1.894, 18.276], [8.259, 7.206, 18.451], [5.429, 10.009, 14.545], [7.89, 0.473, 12.714], [5.798, 9.282, 17.035], [6.35, 3.099, 17.083], [10.37, 4.269, 10.61], [7.0, 2.328, 12.705]]}, "run_times": ["melt and quench of 2 cells with the learned potential PET-MAD, 64 runs (164 atoms): 2,167 to 7,486 s each on 4 vCPUs (AMD EPYC, Intel Xeon).", "r²SCAN relaxation, 128 runs (164 atoms): 135 to 988 s each on 16 vCPUs (AMD EPYC, Intel Xeon).", "HSE06 single point, 4 runs (164 atoms): 730 to 1,393 s each on 16 vCPUs (AMD EPYC, Intel Xeon)."]}